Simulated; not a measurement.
{"formula": "Y2Zn2Ga", "space_group": "Cmmm", "property": "electric field gradients and quadrupole couplings", "method": {"name": "r²SCAN", "program": "dft", "known_error": "In our tests on 74 crystals, 83 quadrupole couplings of various elements lay typically 10% from the measured ones, and within 25% four times in five, though small ones can be far off."}, "notes": ["The gradients are for atoms at rest. Vzz is the tensor's principal value of largest size. A coupling is the size of eQVzz/h, for the isotope's tabulated quadrupole moment Q (Stone, IAEA, INDC(NDS)-0833, 2021)."], "caution": "Some of these results are doubtful; see the notes after them.", "structure": {"cell": {"a": 4.326, "b": 13.639, "c": 3.555}, "sites": [["Y", "4i", 0, 0.1197, 0], ["Zn", "4j", 0, 0.2985, 0.5], ["Ga", "2c", 0.5, 0, 0.5]], "relaxed_in": "r²SCAN", "starting_structure": "a calculated one from the Alexandria database"}, "values": {"sites": {"Y": {"Vzz_1e21_V_per_m2": 3.18, "asymmetry": 0.71}, "Zn": {"Vzz_1e21_V_per_m2": 5.18, "asymmetry": 0.8, "isotope": "67Zn", "quadrupole_coupling_size_MHz": 15.3, "highest_NQR_line_MHz": 4.18}, "Ga": {"Vzz_1e21_V_per_m2": 5.93, "asymmetry": 0.75, "Vzz_axis": "along c", "isotope": "69Ga", "quadrupole_coupling_size_MHz": 24.5, "highest_NQR_line_MHz": 13.4}}}, "ground_state": {"method": "r²SCAN", "program": "dft", "energy_above_hull_meV_per_atom": 95, "magnetic_order": "none"}, "notes_on_the_results": {"notes": ["By Löwdin's projections, Ga's p orbital along the axis of Vzz holds 0.77 electrons, and the two across it 0.99 each on average. These counts move charge from anions to cations, so they compare only between sites with like neighbours, and to about 0.03 electron. In our tests such counts followed large changes of a gradient, but not always those of about 10%.", "At Y and Zn, a coarser mesh of k-points may change the gradient by up to a quarter, or by 0.04 × 10²¹ V/m² where it is small.", "Where the asymmetry is near 1, Vzz's sign and axis say little."]}, "run_times": {"this_property": ["r²SCAN single point with electric field gradients (5 atoms, 3,800 k-points): 7 s on 16 vCPUs (AMD EPYC).", "r²SCAN single point with electric field gradients (5 atoms, 1,800 k-points): 41 s on 4 vCPUs (Intel Xeon).", "r²SCAN single point (5 atoms, 864 k-points): 40 s on 4 vCPUs (Intel Xeon).", "Together these used 7.3 vCPU-minutes."]}}